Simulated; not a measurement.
{"formula": "Ti10CoSb5", "space_group": "I422", "property": "Bader charges", "method": {"name": "r²SCAN, with Bader's analysis of the density", "program": "our DFT code", "known_error": "In our tests on over 100 crystals, our DFT code's and VASP's mean charges of an element differed by 0.01 e in the median, and by about 0.3 e at most, in perchlorates, where our DFT code's match a calculation with all the electrons."}, "notes": ["Sites are numbered by element in the order of the structure's list, and are given only where an element's atoms differ by 0.05 e or more.", "A Bader charge is not an oxidation state: in a salt it's usually smaller, and in an alloy it also counts how the atoms share the space.", "Our own script averages the atoms' charges, and gives any maximum of the density on a bond between two like atoms of a non-metal or metalloid to those atoms.", "Electrons between the atoms, as in an electride, count as an atom's unless the density has a maximum there.", "The values leave out spin–orbit coupling.", "The remaining notes are on the crystal's structure and ground state.", "r²SCAN puts the magnetic metals Cr, Fe and Co too low in energy beside many of their compounds, so one that has been made can seem unstable, most of all where that element is among its competing phases.", "r²SCAN can give a metal moments that are too large, or that the real one lacks, and can choose the wrong order."], "caution": "The crystal's structure or ground state is in some doubt; see the notes after the results.", "values": {"mean_charges_e": {"Ti": 0.99, "Co": -1.44, "Sb": -1.68}, "charges_of_unlike_sites_e": {"Ti1": 0.82, "Ti2": 1.03, "Sb1": -1.55, "Sb2": -1.72}, "mean_basin_volumes_Å3": {"Ti": 12.7, "Co": 18.8, "Sb": 28.0}}, "structure": {"cell": {"a": 10.45, "c": 5.228}, "sites": [["Ti", "4c", 0, 0.5, 0], ["Ti", "16k", 0.0748, 0.2177, 0.2384], ["Co", "2a", 0, 0, 0], ["Sb", "2b", 0, 0, 0.5], ["Sb", "8j", 0.1636, 0.6636, 0.25]], "relaxed_in": "r²SCAN", "starting_structure": "a calculated one, made by putting other elements into a structure from the Materials Project or the Crystallography Open Database and relaxing it with the learned potential PET-OMat"}, "ground_state": {"method": "r²SCAN", "program": "our DFT code", "energy_above_hull_meV_per_atom": 5, "magnetic_order": "antiferromagnetic", "kind_of_order_is_decided_in_this_method": false}, "notes_on_the_results": {"notes": ["The remaining notes are on the crystal's structure and ground state.", "The magnetic order is undecided, since the lowest states are too close to rank with confidence.", "A non-collinear magnetic order, of which none was calculated, is likely to be lower.", "In its magnetic order, a distortion shifts atoms by up to 0.01 Å, which is averaged out in the structure that is given."]}, "run_times": {"this_property": ["Our DFT code, r²SCAN single point with Bader charges (32 atoms, 180 k-points, spin-polarised): 7.9 min on 16 vCPUs (AMD EPYC)."]}}